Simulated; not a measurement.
{"formula": "Cs2PbHgO4", "space_group": "C2", "property": "Bader charges", "method": {"name": "r²SCAN, with Bader's analysis of the density", "program": "our DFT code", "known_error": "In our tests on over 100 crystals, our DFT code's and VASP's mean charges of an element differed by 0.01 e in the median, and by about 0.3 e at most, in perchlorates, where our DFT code's match a calculation with all the electrons."}, "notes": ["A Bader charge is not an oxidation state: in a salt it's usually smaller, and in an alloy it also counts how the atoms share the space.", "Our own script averages the atoms' charges, and gives any maximum of the density on a bond between two like atoms of a non-metal or metalloid to those atoms.", "The values leave out spin–orbit coupling.", "The remaining notes are on the crystal's structure and ground state.", "The gap in r²SCAN is typically 20 to 30% too narrow, by our tests."], "structure": {"cell": {"a": 8.8, "b": 8.244, "c": 6.408, "beta": 130.89}, "sites": [["Cs", "2a", 0, 0, 0], ["Cs", "2b", 0, 0.2362, 0.5], ["Pb", "2a", 0, 0.5169, 0], ["Hg", "2b", 0, 0.7108, 0.5], ["O", "4c", 0.1371, 0.6846, 0.9072], ["O", "4c", 0.2305, 0.4223, 0.375]], "relaxed_in": "r²SCAN", "starting_structure": "a calculated one from the Alexandria database"}, "values": {"mean_charges_e": {"Cs": 0.85, "Pb": 1.83, "Hg": 0.93, "O": -1.11}, "mean_basin_volumes_Å3": {"Cs": 32.9, "Pb": 19.6, "Hg": 23.2, "O": 16.8}}, "ground_state": {"method": "r²SCAN", "program": "our DFT code", "energy_above_hull_meV_per_atom": 36, "magnetic_order": "none"}, "run_times": {"this_property": ["Our DFT code, r²SCAN single point with Bader charges (8 atoms, 6×6×6 k-mesh): 39 s on 4 vCPUs (Intel Xeon)."]}}